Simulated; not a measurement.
{"formula": "Y2CoNiC", "space_group": "P4/mmm", "property": "orbital make-up of the electronic states", "method": {"name": "r²SCAN, with Löwdin's projections of the states", "program": "our DFT code", "known_error": "In our tests on 61 crystals, our DFT code and VASP agreed within 0.05 eV on a centre and 1 point on a share nine times in ten, but another choice of orbitals often changes a share by 10 to 60% of itself, and typically moves a centre by 0.1 eV, or by 0.3 for an early metal's d and 0.7 for a metal's p."}, "notes": ["Our DFT code projects the states on free atoms' orbitals, made orthogonal by Löwdin's method, and our own script averages over energy, so counts and shares are approximate.", "A shell's centre is the mean energy of the middle 80% of its filled states, over all its element's atoms, and its marks are the means around their 10% and 90% points. Its count includes its share of the bonds, so a formally empty shell has one too.", "Energies are from the Fermi level, and states are counted down to −12 eV, or −17 for Y 4d and C 2p. A shell may have gaps between its marks, so its centre is a mean and needn't be a level. Weight in a distant band can pull a mark far out, and the centre too.", "Densities of states are of both spins, and are converged to about 5%, except beside narrow peaks and in dips. Those at the Fermi level are averaged over about 0.1 eV, so beside a steep edge they take in its tail.", "The rest of the states lies in shells that aren't named, such as most elements' outer s, or in no orbital, as between the atoms. Most metals' empty p shells aren't projected on, so their neighbours' counts and shares take in part of that weight.", "The d shell of Y is wide enough to take in part of the neighbours' states, so its weight in the filled states and at the Fermi level can be too high.", "The remaining notes are on the crystal's structure and ground state.", "r²SCAN puts the magnetic metals Cr, Fe and Co too low in energy beside many of their compounds, so one that has been made can seem unstable, most of all where that element is among its competing phases.", "r²SCAN can give a metal moments that are too large, or that the real one lacks, and can choose the wrong order."], "structure": {"cell": {"a": 4.914, "c": 3.563}, "sites": [["Y", "2e", 0, 0.5, 0.5], ["Co", "1a", 0, 0, 0], ["Ni", "1c", 0.5, 0.5, 0], ["C", "1b", 0, 0, 0.5]], "relaxed_in": "r²SCAN", "starting_structure": "a calculated one from the Alexandria database"}, "values": {"filled_shells": {"Y 4d": {"electrons_per_atom": 2.1, "centre_eV": -2.22, "lower_mark_eV": -6.0, "upper_mark_eV": -0.6}, "Co 3d": {"electrons_per_atom": 7.7, "centre_eV": -2.29, "lower_mark_eV": -4.6, "upper_mark_eV": -0.8}, "Ni 3d": {"electrons_per_atom": 8.9, "centre_eV": -1.33, "lower_mark_eV": -2.0, "upper_mark_eV": -0.7}, "C 2p": {"electrons_per_atom": 3.4, "centre_eV": -3.47, "lower_mark_eV": -5.4, "upper_mark_eV": -1.2}}, "states_at_the_fermi_level_per_eV_per_atom": 0.39, "mean_states_per_eV_per_atom_in_ranges_from_the_fermi_level": {"−1.5 to 0 eV": 1.42, "−0.3 to 0 eV": 0.44, "0 to 0.3 eV": 0.46, "0 to 1.5 eV": 0.66}, "shares_at_the_fermi_level_percent": {"Y 4d": 33, "Ni 3d": 28, "Co 3d": 21, "C 2p": 4, "the rest": 15}, "states_at_the_fermi_level_per_eV_per_atom_of_its_element": {"Y 4d": 0.31, "Co 3d": 0.41, "Ni 3d": 0.53, "C 2p": 0.069}}, "ground_state": {"method": "r²SCAN", "program": "our DFT code", "energy_above_hull_meV_per_atom": 85, "magnetic_order": "antiferromagnetic"}, "notes_on_the_results": {"notes": ["Within 1.5 eV of the Fermi level the density of states, per eV and atom and averaged over about 0.1 eV, is highest (3.89) at −1.25 eV. It stays above half of that from −1.53 to −1.07 eV, which reaches beyond those 1.5 eV. Within 1.5 eV of the Fermi level it is lowest (0.39) at the Fermi level."]}, "run_times": {"this_property": ["Our DFT code, r²SCAN single point with density of states (10 atoms, 245 k-points, 1,764-point k-mesh for the density of states, spin-polarised): 22 s on 16 vCPUs (AMD EPYC)."]}}